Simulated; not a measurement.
{"formula": "Cu8Zn2Al", "space_group": "C2/m", "property": "electric field gradients and quadrupole couplings", "method": {"name": "r²SCAN", "program": "dft", "known_error": "In our tests on 74 crystals, 83 quadrupole couplings of various elements lay typically 10% from the measured ones, and within 25% four times in five, though small ones can be far off."}, "notes": ["The gradients are for atoms at rest. Vzz is the tensor's principal value of largest size. A coupling is the size of eQVzz/h, for the isotope's tabulated quadrupole moment Q (Stone, IAEA, INDC(NDS)-0833, 2021). A site's number counts its element's sites in the structure's order."], "caution": "Some of these results are doubtful; see the notes after them.", "values": {"sites": {"Cu1": {"Vzz_1e21_V_per_m2": 1.34, "asymmetry": 0.46, "Vzz_axis": "at 47° to its shortest bond (to Cu)", "isotope": "63Cu", "quadrupole_coupling_size_MHz": 7.14, "highest_NQR_line_MHz": 3.69}, "Cu2": {"Vzz_1e21_V_per_m2": 0.92, "asymmetry": 0.85, "Vzz_axis": "at 66° to its shortest bond (to Zn)", "isotope": "63Cu", "quadrupole_coupling_size_MHz": 4.89, "highest_NQR_line_MHz": 2.72}, "Cu3": {"Vzz_1e21_V_per_m2": -2.53, "asymmetry": 0.48, "Vzz_axis": "at 34° to its shortest bond (to Cu)", "isotope": "63Cu", "quadrupole_coupling_size_MHz": 13.5, "highest_NQR_line_MHz": 6.99}, "Cu4": {"Vzz_1e21_V_per_m2": -1.2, "asymmetry": 0.58, "Vzz_axis": "at 59° to its shortest bond (to Zn)", "isotope": "63Cu", "quadrupole_coupling_size_MHz": 6.36, "highest_NQR_line_MHz": 3.35}, "Zn": {"Vzz_1e21_V_per_m2": -0.86, "asymmetry": 0.08, "isotope": "67Zn", "quadrupole_coupling_size_MHz": 2.54, "highest_NQR_line_MHz": 0.761}, "Al": {"Vzz_1e21_V_per_m2": 0.28, "asymmetry": 0.2, "isotope": "27Al", "quadrupole_coupling_size_MHz": 0.976, "highest_NQR_line_MHz": 0.29}}}, "structure": {"cell": {"a": 13.051, "b": 3.648, "c": 5.788, "beta": 106.26}, "sites": [["Cu", "4i", 0.0902, 0, 0.4526], ["Cu", "4i", 0.1809, 0, 0.9127], ["Cu", "4i", 0.3633, 0, 0.8171], ["Cu", "4i", 0.4556, 0, 0.2747], ["Zn", "4i", 0.276, 0, 0.3575], ["Al", "2a", 0, 0, 0]], "relaxed_in": "r²SCAN", "starting_structure": "a guess, made by putting other elements into a known structure and scaling its cell"}, "ground_state": {"method": "r²SCAN", "program": "dft", "energy_above_hull_meV_per_atom": 7, "magnetic_order": "none"}, "notes_on_the_results": {"notes": ["At Cu2, a coarser mesh of k-points changes the gradient by 5%.", "By Löwdin's projections, Cu1's d orbitals hold 9.79 electrons, and dxy + dx²−y² − (dxz + dyz)/2 − dz² is +0.01, with z along the axis of Vzz; Cu3's d orbitals hold 9.78 electrons, and dxy + dx²−y² − (dxz + dyz)/2 − dz² is −0.02, with z along the axis of Vzz; Cu4's d orbitals hold 9.78 electrons, and dxy + dx²−y² − (dxz + dyz)/2 − dz² is −0.02, with z along the axis of Vzz. These counts move charge from anions to cations, so they compare only between sites with like neighbours, and to about 0.03 electron. A positive imbalance makes Vzz more positive, but uneven p orbitals, which aren't counted, often outweigh it.", "At Zn and Al, a coarser mesh of k-points may change the gradient by up to a quarter, or by 0.04 × 10²¹ V/m² where it is small.", "Where the asymmetry is near 1, Vzz's sign and axis say little."]}, "run_times": {"this_property": ["r²SCAN single point with electric field gradients, 2 runs (11 atoms): 19 s (768 k-points) and 40 s (1,440 k-points) on 16 vCPUs (AMD EPYC).", "r²SCAN single point (11 atoms, 768 k-points): 32 s on 16 vCPUs (AMD EPYC).", "Together these used 24 vCPU-minutes."]}}